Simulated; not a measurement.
{"formula": "KAgY2F8", "space_group": "Pmmm", "property": "relaxed structure and formation energy", "method": {"name": "r²SCAN", "program": "dft", "known_error": "On oxides and halides in our tests, it missed measured formation enthalpies by 0.07 eV per atom and volumes by 1% on average. Its competing phases and elements may have used any of our builds. Put on one zero, their energies agreed within 0.13 meV per atom in nine of ten, but about one magnetic run in fifty ended in another state."}, "notes": ["A learned potential took the relaxation's first steps, and DFT finished it. No distortion of lower symmetry was looked for, except any that an order of spins or orbitals brings, so the crystal may be unstable against one.", "The hull is built from a list of measured and predicted phases of these elements, in the same method. Most of those were relaxed by a learned potential and then loosely by DFT, which in a few left the potential's cell as it was.", "In our tests the cohesive energies of 22 transition metals missed by 0.4 eV per atom on average, and a compound carries its elements' errors in proportion.", "A label such as F1 counts that element's sites, in the structure's order.", "The formation energy is relative to bcc K, fcc Ag, hcp Y (ferromagnetic in r²SCAN, unlike the real metal; the moments lower that metal by about 40 meV per Y atom) and F₂ molecules.", "Our list of phases has no other structure of this formula, so none was compared.", "r²SCAN puts Cu's and Ag's filled d levels too high, so such a compound's gap is typically 1 to 2 eV too narrow, and can close."], "structure": {"cell": {"a": 3.829, "b": 6.008, "c": 7.643}, "sites": [["K", "1a", 0, 0, 0], ["Ag", "1c", 0, 0, 0.5], ["Y", "2t", 0.5, 0.5, 0.2516], ["F", "2o", 0.5, 0.2935, 0], ["F", "2p", 0.5, 0.2873, 0.5], ["F", "4u", 0, 0.2906, 0.2554]], "relaxed_in": "r²SCAN", "before_relaxation": {"source": "a calculated one from the Alexandria database", "space_group": "Pmmm", "cell": {"a": 3.884, "b": 6.113, "c": 7.745}, "sites": [["K", "1a", 0, 0, 0], ["Ag", "1c", 0, 0, 0.5], ["Y", "2t", 0.5, 0.5, 0.2515], ["F", "2o", 0.5, 0.2947, 0], ["F", "2p", 0.5, 0.289, 0.5], ["F", "4u", 0, 0.2922, 0.2548]]}}, "values": {"formation_energy_eV_per_atom": -3.669, "energy_above_hull_meV_per_atom": 44, "cohesive_energy_eV_per_atom": 5.25, "band_gap_eV": 3.92, "gap_is_direct": true, "least_direct_gap_eV": 3.92, "density_g_per_cm3": 4.5, "volume_Å3_per_atom": 14.65, "magnetic_order": "none", "dimensions_of_bonding": 3, "is_polar": false, "nearest_neighbours_Å": {"Y–F": 2.29, "Ag–F": 2.56, "K–F": 2.6}, "neighbours": {"K": "8 F (4 at 2.60 and 4 at 2.62 Å) [distorted KF₈ cube]", "Ag": "8 F (4 at 2.56 and 4 at 2.58 Å) [distorted AgF₈ cube]", "Y": "8 F at 2.29 Å [YF₈ cube]", "F1": "2 Y at 2.29 Å (114° apart) and 2 K at 2.60 Å", "F2": "2 Y at 2.29 Å (112° apart) and 2 Ag at 2.58 Å", "F3": "2 Y at 2.29 Å (113° apart), 1 Ag at 2.56 Å and 1 K at 2.62 Å"}, "shortest_distances_of_other_pairs_Å": {"Y–Y": 3.8, "K–Ag": 3.82, "K–K": 3.83, "Ag–Ag": 3.83}, "lowest_mixture_of_other_formulas": [{"formula": "KY2F7", "space_group": "C2/m", "share_of_atoms": 0.833, "formation_energy_eV_per_atom": -4.224, "structure_is_from": "the Materials Project"}, {"formula": "AgF", "space_group": "P6_3/mmc", "share_of_atoms": 0.167, "formation_energy_eV_per_atom": -1.159, "structure_is_from": "our own calculations"}], "energy_above_that_mixture_meV_per_atom": 44}, "notes_on_the_results": {"notes": ["Through its 8 F, Ag shares edges with 2 Ag and 8 Y. Through its 8 F, Y shares edges with 4 Ag and 4 Y. That count leaves out K.", "The AgF in the mixture lies 20 meV per atom below a measured form, which is in space group Fm-3m (COD 9008598).", "No moments survive from a start with parallel spins.", "The band gap is direct, at Γ."]}, "run_times": {"relaxation_and_ground_state": ["The learned potential PET-MAD, first guess at the structure, which DFT may not use (12 atoms): 8 s on 4 vCPUs (AMD EPYC).", "r²SCAN single point, 2 runs (12 atoms): 16 s (48 k-points, spin-polarised) and 18 s (240 k-points) on 4 vCPUs (Intel Xeon).", "r²SCAN relaxation (12 atoms, 48 k-points, 5 steps): 18 s on 4 vCPUs (Intel Xeon).", "r²SCAN single point with band energies, 2 runs (12 atoms, 48 k-points): 7 s (bands at 4 k-points) and 23 s (bands at 87 k-points) on 4 vCPUs (Intel Xeon).", "Together these used 6.0 vCPU-minutes."]}}